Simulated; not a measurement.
{"formula": "BaPtSi2", "space_group": "Cmcm", "property": "orbital make-up of the electronic states", "method": {"name": "r²SCAN, with Löwdin's projections of the states", "program": "our DFT code", "known_error": "In our tests on 61 crystals, our DFT code and VASP agreed within 0.05 eV on a centre and 1 point on a share nine times in ten, but another choice of orbitals often changes a share by 10 to 60% of itself, and typically moves a centre by 0.1 eV, or by 0.3 for an early metal's d and 0.7 for a metal's p."}, "notes": ["Our DFT code projects the states on free atoms' orbitals, made orthogonal by Löwdin's method, and our own script averages over energy, so counts and shares are approximate.", "A shell's centre is the mean energy of the middle 80% of its filled states, over all its element's atoms, and its marks are the means around their 10% and 90% points. Its count includes its share of the bonds, so a formally empty shell has one too.", "Energies are from the Fermi level, and states are counted down to −12 eV, or −17 for Ba 5p and Si 3p. A shell may have gaps between its marks, so its centre is a mean and needn't be a level. Weight in a distant band can pull a mark far out, and the centre too.", "Densities of states are of both spins, and are converged to about 5%, except beside narrow peaks and in dips. Those at the Fermi level are averaged over about 0.1 eV, so beside a steep edge they take in its tail.", "The rest of the states lies in shells that aren't named, such as most elements' outer s, or in no orbital, as between the atoms. Most metals' empty p shells aren't projected on, so their neighbours' counts and shares take in part of that weight.", "The empty d shell of Ba is projected on for the shares, and not for the counts.", "The d shell of Ba is wide enough to take in part of the neighbours' states, so its weight at the Fermi level can be too high.", "These states are calculated without spin–orbit coupling, which would split Ba 5p and Pt 5d."], "structure": {"cell": {"a": 4.656, "b": 17.515, "c": 4.274}, "sites": [["Ba", "4c", 0, 0.1056, 0.25], ["Pt", "4c", 0, 0.3163, 0.25], ["Si", "4c", 0, 0.4602, 0.25], ["Si", "4c", 0, 0.7505, 0.25]], "relaxed_in": "r²SCAN", "starting_structure": "a calculated one from the Open Quantum Materials Database"}, "values": {"filled_shells": {"Ba 5p": {"electrons_per_atom": 6.0, "centre_eV": -12.97, "lower_mark_eV": -13.3, "upper_mark_eV": -10.9}, "Pt 5d": {"electrons_per_atom": 9.0, "centre_eV": -3.96, "lower_mark_eV": -5.8, "upper_mark_eV": -2.1}, "Si 3p": {"electrons_per_atom": 3.1, "centre_eV": -2.99, "lower_mark_eV": -7.6, "upper_mark_eV": -0.5}}, "states_at_the_fermi_level_per_eV_per_atom": 0.5, "mean_states_per_eV_per_atom_in_ranges_from_the_fermi_level": {"−1.5 to 0 eV": 0.54, "−0.3 to 0 eV": 0.52, "0 to 0.3 eV": 0.45, "0 to 1.5 eV": 0.35}, "shares_at_the_fermi_level_percent": {"Si 3p": 46, "Ba 5d": 26, "Pt 5d": 15, "the rest": 13}, "states_at_the_fermi_level_per_eV_per_atom_of_its_element": {"Ba 5d": 0.53, "Pt 5d": 0.3, "Si 3p": 0.46}}, "ground_state": {"method": "r²SCAN", "program": "our DFT code", "energy_above_hull_meV_per_atom": 87, "magnetic_order": "none"}, "notes_on_the_results": {"notes": ["Within 1.5 eV of the Fermi level the density of states, per eV and atom and averaged over about 0.1 eV, is highest (0.77) at the lower end of that range. Within 1.5 eV of the Fermi level it is lowest (0.27) at the upper end of that range.", "The remaining notes are on the crystal's structure and ground state.", "Another structure of this formula, one from Alexandria in space group Pmmn, lies 65 meV per atom below the crystal."]}, "run_times": {"this_property": ["Our DFT code, r²SCAN single point with density of states, 2 runs (8 atoms, 8×8×8 k-mesh, 15×15×15 k-mesh for the density of states): 30 to 45 s each on 16 vCPUs (Intel Xeon).", "Of these, the runs added for the analysis of the shells (methods run: r²SCAN) used 12 vCPU-minutes.", "Of these, the runs added for the analysis of the Fermi level (methods run: r²SCAN) used 8.0 vCPU-minutes.", "A calculation may also rest on runs that weren't added for it."]}}